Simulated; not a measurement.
{"fragment": "CH3C(CH2)(CH3)N", "formula": "C4H8N", "face": "ε-TaN(10-11)", "about": "Part of a network of reactions for the thermal atomic layer deposition of TaN on itself. The slab was cut from the crystal at rev-vdW-DF2's lattice (a = 5.210, c = 2.913 Å), and is 9.2 Å thick, with its lowest 58% of atoms held and N outermost. In rev-vdW-DF2 it had the lowest surface energy of 12 endings with the film's own formula, of 4 low-index faces that aren't polar, each in its smallest cell. In rev-vdW-DF2's tests of this slab with Cl, CO and an adatom, a finer k-mesh than the energies' moved an energy of adsorption by up to 0.02 eV (0.7%), a wider cell (where the site was the same) by 0.006 eV (0.3%), and more held layers by 0.03 eV (1.1%), where the percentages are of those energies' mean size. Vibrations are taken on a rigid slab, so by the reduced mass the stretch of a bond to one of its N, other than H's, can be a quarter or more too low. The film is taken to be this form of the crystal, though it may grow in another, or be amorphous.", "method": "Plane-wave PAW DFT. rev-vdW-DF2 made the structures and vibrations, from starts that learned potentials proposed, and r²SCAN+rVV10, optB88-vdW and RPBE are single points on those structures. optB88-vdW is close kin to rev-vdW-DF2, so their agreement shows little, and RPBE has no dispersion, so it binds large fragments too weakly. A star marks what is adsorbed. Each fragment is alone in its cell on a clean face, where a film that grows is crowded and rough. Energies are electronic, with no zero-point energy unless they say so. The slab is Ta48N48, with its lowest 56 atoms held, in a cell of 1.12 nm² by 25 Å, with a dipole correction. Its k-mesh is 2×2 shifted for structures and 3×3 shifted for energies, which are extrapolated from a Gaussian smearing of 0.2 eV. Each energy had a search for lower electronic states. rev-vdW-DF2's also tested for a magnet, and the other methods have spin only where it found one. Free molecules and solids were relaxed in rev-vdW-DF2 too, in cells and meshes of their own, and each method has one cutoff for them and the slab. Atoms count as bonded within 1.22 times the sum of their covalent radii plus 0.1 Å, and hollows of different stacking aren't told apart. Wavenumbers are with the slab held still, so by the reduced mass the stretch of a bond to one of its atoms is too low, by up to about half where that atom is much the lighter.", "search": "The learned potential PET-MAD relaxed 112 starts, which were made by docking it at random sites. It then tried 96 changes to the lowest. Another learned potential relaxed 144 more starts. DFT relaxed 4 of the proposed structures.", "known_errors": ["Against 9 binding energies of H, O and small molecules on Ru, Rh and Ir, derived from measurements, the mean absolute error was 0.33 eV (29% of the mean size) in rev-vdW-DF2, 0.49 (43%) in r²SCAN+rVV10, 0.33 (29%) in optB88-vdW and 0.29 (25%) in RPBE. In rev-vdW-DF2, all of them were too strong. RPBE's error is mostly that of NH₃ and two alkanes, which it binds too weakly or not at all. In rev-vdW-DF2, 7 differences between them of over 0.2 eV (0.61 on average) were 25% off, and 100% had the right sign. So rev-vdW-DF2 missed our pass mark (0.2 eV and 25%, with differences under 50% off and 85% right in sign). Trends between faces are barely tested. No measured case had a halogen, a precursor or a large ligand, or was on Mo or a compound.", "A random 75 early fragments were searched again, about three times as hard and from another seed. In rev-vdW-DF2 that found a state over 0.1 eV lower (3% of a mean formation energy) in 6 of them, by at most 0.8 eV. The larger ones among them had had about 50 to 65 starts on PET-MAD, where later ones have 112."], "first_starts_that_became_something_else_on_PET-MAD": {"cyclo[C(CH3)2CH2N]*": 27, "CH3C(CH2)NCH3*": 2, "cyclo[C(CH3)2CHN]* + H*": 1, "CH3C(CH3)NCH2*": 1}, "formation_energy_eV": {"reaction": "4 CH4(g) + NH3(g) → CH3C(CH2)(CH3)N* + 5.5 H2(g)", "rev-vdW-DF2": 1.05, "r²SCAN+rVV10": 1.26, "optB88-vdW": 0.86, "RPBE": 2.92, "range": "2.06 eV, 135% of their mean size (0.40 eV without RPBE)", "signs": "agree"}, "in_rev-vdW-DF2": {"bonded": "C to 1 Ta; N to 3 Ta", "bonds_to_the_slab_Å": {"C1–Ta(s)": [2.25], "N13–Ta(s)": [2.17, 2.26, 2.32]}, "own_bonds_Å": {"C1–C4": 1.57, "C4–C5": 1.53, "C4–C9": 1.54, "C4–N13": 1.52}, "bader_charge_e": -1.46, "bader_charges_e": {"C1": -0.4, "C4": 0.31, "C5": 0.01, "C9": 0.02, "N13": -1.33}, "work_function_eV": {"clean": 4.28, "with_it": 4.18}, "d_band_centre_of_the_bonded_atoms_when_clean_eV": 0.9, "largest_move_of_a_slab_atom_Å": 0.17, "wavenumbers_cm-1": "93 138 151 173 212 250 283 317 359 428 495 500 564 615 755 848 906 914 979 1012 1049 1123 1153 1212 1339 1361 1389 1421 1427 1439 1454 2894 2918 2929 2940 2986 2996 3010 3029", "poses_and_their_eV_above_it_on_the_structures_mesh": [["C to 1 Ta; N to 3 Ta", 0.0], ["C to 1 Ta; N to 3 Ta", 0.05], ["C to 2 Ta; H to 1 Ta; N to 2 Ta", 0.34]], "structure_Å": "C1 0.00 0.00 1.61; H2 -1.05 -0.22 1.88; H3 0.63 -0.54 2.35; C4 0.26 1.54 1.75; C5 1.63 1.83 2.40; H6 1.80 2.92 2.43; H7 2.44 1.36 1.84; H8 1.64 1.45 3.43; C9 -0.82 2.19 2.63; H10 -0.82 1.73 3.64; H11 -0.64 3.27 2.74; H12 -1.83 2.05 2.20; N13 0.20 2.23 0.40; Ta(s) 0.50 -0.90 -0.39; Ta(s) 1.75 1.65 -1.23; Ta(s) -1.63 1.71 -0.81; Ta(s) 0.44 4.19 -0.50"}, "run_times": ["a search for a fragment's poses with the learned potential PET-MAD (109 atoms): 890 s on 16 vCPUs (Intel Xeon).", "relaxations with a learned potential, and not DFT (109 atoms): 35 s on one shared H100.", "rev-vdW-DF2 relaxation of a slab, 5 runs (96 to 109 atoms): 72 to 672 s each on 16 vCPUs (AMD EPYC, Intel Xeon).", "rev-vdW-DF2 single point on a slab, with a search for lower electronic states, 3 runs (96 to 109 atoms): 51 to 1,889 s each on 16 vCPUs (Intel Xeon).", "r²SCAN+rVV10 single point on a slab, with a search for lower electronic states, 2 runs (96 to 109 atoms): 299 to 514 s each on 16 vCPUs (AMD EPYC, Intel Xeon).", "optB88-vdW single point on a slab, with a search for lower electronic states, 2 runs (96 to 109 atoms): 78 to 138 s each on 16 vCPUs (AMD EPYC).", "RPBE single point on a slab, with a search for lower electronic states, 2 runs (96 to 109 atoms): 153 to 274 s each on 16 vCPUs (Intel Xeon).", "rev-vdW-DF2 force constants of an adsorbate by finite differences in the DFT code, 3 runs (109 atoms): 1,137 to 2,120 s each on 16 vCPUs (Intel Xeon)."]}